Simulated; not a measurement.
{"formula": "Cd2SiO4", "space_group": "Fddd", "property": "lattice thermal conductivity", "of": {"temperature_K": 300}, "method": {"name": "the phonons' Boltzmann equation with three-phonon, four-phonon and isotope scattering, and wave-like tunnelling between branches, on forces from r²SCAN", "program": "The DFT code, phono3py 4.13 and FourPhonon 1.3, with our own scripts for the force constants", "known_error": "In our test of r²SCAN near 300 K on 44 crystals that are bonded in three dimensions, it lay typically 13% above single crystals' measured values and 50% above polycrystals', and one in ten was off by a factor of 2."}, "notes": ["The crystal is taken as perfectly ordered, and any mixing of its elements on one kind of site, as in a solid solution, would usually lower the conductivity, and greatly if their masses differ widely.", "The conductivity is a mean over directions, for the perfect lattice as it is at 0 K, whether or not that survives to this temperature.", "The force constants were fitted to the forces in 100 randomly displaced supercells, with Born charges found by perturbation theory with r²SCAN.", "The strongest bonds set the cubic forces' share, which says little of a loosely held atom.", "The carriers' medians are weighted by the heat that each mode carries, and that of the free path needn't be the product of the other two. These medians follow whichever modes still carry the heat, so more scattering can raise them.", "Branches are counted from the lowest at each wavevector.", "The phonons' mesh has 700 wavevectors, and a listed mode's share of the heat is that of all its equivalent wavevectors together. The modes nearest Γ also stand for the longer waves that the mesh misses, so their shares, and those of the lowest frequencies, depend on the mesh.", "Tunnelling between branches is in the conductivity, and is left out of the shares of the heat and of the medians.", "Wavevectors q are in the reciprocal axes of the conventional cell.", "The remaining notes are on the crystal's structure and ground state.", "The gap of an oxide of Zn, Cd, In or tetravalent Sn in r²SCAN is often half the real one."], "values": {"conductivity_W_per_m_K": 3.8, "conductivity_by_axis_W_per_m_K": {"a": 3.2, "b": 3.4, "c": 4.7}, "isotopically_pure_conductivity_W_per_m_K": 3.8, "conductivity_in_100_nm_grains_W_per_m_K": 2.6, "conductivity_by_axis_within_one_100_nm_grain_W_per_m_K": {"a": 2.4, "b": 2.4, "c": 3.1}, "frequency_below_which_heat_is_carried_in_100_nm_grains_cm-1": {"50%": 64, "90%": 228}, "percent_of_heat_by_the_lowest_three_branches_in_100_nm_grains": 60, "lattice_thermal_diffusivity_mm2_per_s": 1.5, "isochoric_heat_capacity_MJ_per_m3_K": 2.46, "heat_carriers": {"median_free_path_nm": 35, "median_speed_km_per_s": 2.6, "median_lifetime_ps": 10, "percent_of_heat_capacity_that_carries_half_the_heat": 0.57}, "frequency_below_which_heat_is_carried_cm-1": {"50%": 50, "90%": 164}, "percent_of_heat_by_frequency_cm-1": {"0 to 50": 50, "50 to 100": 30, "100 to 150": 8, "150 to 200": 3, "200 to 250": 2, "250 to 300": 1, "300 to 350": 1, "over 350": 4}, "percent_of_heat_by_branch": {"1": 20, "2": 26, "3": 25, "4": 2, "5": 5, "6": 1, "7 to 42": 20}, "modes_that_carry_the_most_heat": [{"branch": 3, "at": "q = (0, 0, 1/5)", "equivalent_wavevectors": 2, "frequency_cm-1": 39, "speed_km_per_s": 6.9, "lifetime_ps": 56, "percent_of_heat": 7.1}, {"branch": 3, "at": "q = (0, 1/5, 1/5)", "equivalent_wavevectors": 4, "frequency_cm-1": 47, "speed_km_per_s": 5.6, "lifetime_ps": 22, "percent_of_heat": 4.0}, {"branch": 3, "at": "q = (0, 1/5, 0)", "equivalent_wavevectors": 2, "frequency_cm-1": 35, "speed_km_per_s": 5.0, "lifetime_ps": 43, "percent_of_heat": 3.8}, {"branch": 2, "at": "q = (0, 1/5, 1/5)", "equivalent_wavevectors": 4, "frequency_cm-1": 29, "speed_km_per_s": 3.2, "lifetime_ps": 45, "percent_of_heat": 2.7}, {"branch": 2, "at": "q = (1/7, 1/5, 1/5)", "equivalent_wavevectors": 8, "frequency_cm-1": 35, "speed_km_per_s": 2.8, "lifetime_ps": 25, "percent_of_heat": 2.2}, {"branch": 3, "at": "q = (1/7, 1/5, 1/5)", "equivalent_wavevectors": 8, "frequency_cm-1": 63, "speed_km_per_s": 4.8, "lifetime_ps": 8.4, "percent_of_heat": 2.2}, {"branch": 3, "at": "q = (1/7, 0, 1/5)", "equivalent_wavevectors": 4, "frequency_cm-1": 58, "speed_km_per_s": 5.4, "lifetime_ps": 11, "percent_of_heat": 2.1}, {"branch": 2, "at": "q = (0, 0, 1/5)", "equivalent_wavevectors": 2, "frequency_cm-1": 17, "speed_km_per_s": 2.9, "lifetime_ps": 73, "percent_of_heat": 1.6}], "heat_capacity_weighted_anharmonic_linewidth_percent_of_frequency": 3.5, "cubic_forces_at_classical_thermal_displacements_percent_of_harmonic": 15, "four_phonon_percent_of_heat_carrying_phonons_scattering": 10, "tunnelling_percent_of_conductivity": 10}, "structure": {"origin_choice": 2, "cell": {"a": 6.013, "b": 9.815, "c": 11.871}, "sites": [["Cd", "16f", 0.125, 0.4407, 0.125], ["Si", "8a", 0.125, 0.125, 0.125], ["O", "32h", 0.0306, 0.2709, 0.4488]], "relaxed_in": "r²SCAN", "starting_structure": "a calculated one from the Materials Project"}, "ground_state": {"method": "r²SCAN", "program": "dft", "energy_above_hull_meV_per_atom": 0, "magnetic_order": "none"}, "notes_on_the_results": {"notes": ["The conductivity would be 10% higher without four-phonon scattering, and 2% higher in the relaxation-time approximation.", "Our own correction for the longest sound waves, which phono3py's mesh samples poorly, gives 13% of the conductivity.", "The grains' walls are taken to scatter every phonon. The conductivity in grains includes 0.37 W/(m K) of tunnelling, which was calculated again with the walls' scattering added to the modes' widths. The values by axis within one grain include tunnelling.", "Tunnelling isn't calculated again for the mean values without four-phonon scattering and with one isotope of each element, but is held at 0.37 W/(m K).", "By the fitted force constants, the lowest optical mode at Γ is 72 cm⁻¹, moving the atoms mostly along a, with 93% of its kinetic energy on Cd; and the lowest mode of the waves that double the cell, at the zone-boundary point q = (0, 0, 1), is 51 cm⁻¹, moving the atoms mostly along b, with 82% of its kinetic energy on Cd and 12% on O. A mode can be low because its atoms are heavy, so these shares needn't show which atom is held most loosely.", "A separate calculation of its harmonic spectrum, by frozen waves, found no imaginary mode at its own wavevectors."]}, "run_times": {"this_property": ["Drawing of randomly displaced supercells: 3 s on 4 vCPUs (Intel Xeon).", "r²SCAN single point, 60 runs: from 8 s (70 atoms, 6 k-points) to 17 s (70 atoms, 9 k-points) on 16 vCPUs (AMD EPYC), summing to 11 min.", "r²SCAN single point, 44 runs: from 12 s (42 atoms, 4 k-points) to 27 s (42 atoms, 12 k-points) on 4 vCPUs (AMD EPYC), summing to 15 min.", "r²SCAN DFPT permittivity and Born charges with their ground state (14 atoms, 96 k-points, further k-points of its own for the field's response): 48 s on 4 vCPUs (AMD EPYC 9R45).", "phono3py and FourPhonon, phonon Boltzmann transport with three-phonon scattering and randomly sampled four-phonon processes, after a fit of force constants to given forces (14 atoms, 700 three-phonon q-points): 5.8 min on 16 vCPUs (AMD EPYC).", "Together these used 5.6 vCPU-hours."]}}